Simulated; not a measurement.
{"formula": "GdYO2", "space_group": "R-3m", "property": "relaxed structure and formation energy", "method": {"name": "r²SCAN", "program": "dft", "known_error": "On oxides and halides in our tests, it missed measured formation enthalpies by 0.07 eV per atom and volumes by 1% on average. Its competing phases and elements may have used any of our builds. Put on one zero, their energies agreed within 0.13 meV per atom in nine of ten, but about one magnetic run in fifty ended in another state."}, "notes": ["A learned potential took the relaxation's first steps, and DFT finished it. No distortion of lower symmetry was looked for, except any that an order of spins or orbitals brings, so the crystal may be unstable against one.", "The hull is built from a list of measured and predicted phases of these elements, in the same method. Most of those were relaxed by a learned potential and then loosely by DFT, which in a few left the potential's cell as it was.", "In our tests the cohesive energies of 22 transition metals missed by 0.4 eV per atom on average, and a compound carries its elements' errors in proportion.", "The states at the Fermi level are averaged over about 0.1 eV.", "The formation energy is relative to ferromagnetic hcp Gd, hcp Y (ferromagnetic in r²SCAN, unlike the real metal; the moments lower that metal by about 40 meV per Y atom) and O₂ molecules.", "A non-collinear magnetic order, of which none was calculated, may be lower.", "Without a U, r²SCAN can turn an insulating oxide or halide with moments into a metal.", "r²SCAN can choose the wrong magnetic order in a metal."], "caution": "Some of these results are doubtful; see the notes after them.", "values": {"formation_energy_eV_per_atom": -3.092, "energy_above_hull_meV_per_atom": 103, "cohesive_energy_eV_per_atom": 6.55, "band_gap_eV": 0.0, "states_at_fermi_level_per_eV_per_atom": 0.21, "unenhanced_sommerfeld_coefficient_mJ_per_K2_per_mol_of_atoms": 0.5, "density_g_per_cm3": 6.33, "volume_Å3_per_atom": 18.24, "magnetic_order": "antiferromagnetic", "kind_of_order_is_decided_in_this_method": true, "net_moment_μB_per_formula_unit": 0.0, "dimensions_of_bonding": 3, "is_polar": false, "nearest_neighbours_Å": {"Gd–O": 2.23, "Y–O": 2.32}, "neighbours": {"Gd": "2 O at 2.23 Å (180° apart) and 6 Gd at 3.59 Å", "Y": "6 O at 2.32 Å [YO₆ octahedron, angles 79 to 101°]", "O": "1 Gd at 2.23 Å and 3 Y at 2.32 Å"}, "shortest_distances_of_other_pairs_Å": {"Y–Y": 3.59, "Gd–Y": 3.88}, "lowest_mixture_of_other_formulas": [{"formula": "Y2O3", "space_group": "Ia-3", "share_of_atoms": 0.625, "formation_energy_eV_per_atom": -3.871, "structure_is_from": "the Materials Project"}, {"formula": "Gd2O3", "space_group": "Ia-3", "share_of_atoms": 0.208, "formation_energy_eV_per_atom": -3.722, "structure_is_from": "the Materials Project"}, {"formula": "Gd", "share_of_atoms": 0.167}], "energy_above_that_mixture_meV_per_atom": 103}, "structure": {"cell": {"a": 3.586, "c": 19.66}, "sites": [["Gd", "3a", 0, 0, 0], ["Y", "3b", 0, 0, 0.5], ["O", "6c", 0, 0, 0.1136]], "relaxed_in": "r²SCAN", "before_relaxation": {"source": "a calculated one from the Alexandria database", "space_group": "R-3m", "cell": {"a": 3.624, "c": 19.684}, "sites": [["Gd", "3a", 0, 0, 0], ["Y", "3b", 0, 0, 0.5], ["O", "6c", 0, 0, 0.1134]]}}, "notes_on_the_results": {"notes": ["Through its 6 O, Y shares edges with 6 Y. That count leaves out Gd.", "Another structure of this formula, one from the Materials Project in space group P6_3/mmc, lies 5 meV per atom below the crystal, which counts as a tie, and has nearly the same volume.", "In its magnetic order, a distortion strains the crystal by up to 0.3%, which is averaged out in the structure that is given.", "It has no gap, as the valence and conduction bands overlap, by at least 0.41 eV."]}, "run_times": {"relaxation_and_ground_state": ["The learned potential PET-OMat, first guess at the structure, which DFT may not use (4 atoms): 11 s on 4 vCPUs (AMD EPYC).", "r²SCAN single point, 8 runs (spin-polarised): from 8 s (4 atoms, 196 k-points) to 20 s (8 atoms, 200 k-points, light settings) on 4 vCPUs (AMD EPYC), summing to 1.9 min.", "r²SCAN single point, 4 runs (spin-polarised): from 17 s (16 atoms, 128 k-points, light settings) to 38 s (16 atoms, 400 k-points, light settings) on 16 vCPUs (AMD EPYC), summing to 95 s.", "r²SCAN relaxation (4 atoms, 578 k-points, spin-polarised, 5 steps): 16 s on 4 vCPUs (AMD EPYC).", "r²SCAN relaxation, 2 runs (spin-polarised): 13 s (8 atoms, 270 k-points, 4 steps) and 18 s (4 atoms, 3,200 k-points, 5 steps) on 16 vCPUs (AMD EPYC).", "r²SCAN single point with band energies, 3 runs (8 atoms, 588 k-points, spin-polarised): from 16 s (bands at 15 k-points) to 37 s (bands at 431 k-points) on 16 vCPUs (AMD EPYC), summing to 79 s.", "Together these used 64 vCPU-minutes."]}}